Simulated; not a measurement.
{"formula": "MnCr2O8", "space_group": "P-3", "property": "Raman spectrum", "method": {"name": "harmonic modes at Γ, from force constants by displacements in r²SCAN+U+rVV10, and Raman tensors by perturbation theory in PBEsol, with Placzek's formula for a powder's areas at 532 nm and 300 K, off resonance", "program": "The DFT code, with our own scripts for the modes, their symmetries and their areas", "known_error": "In our tests on 11 magnets with a gap, ten of them with a U, half of 62 measured Raman lines were met within 1.2%, and nine in ten within 3.8%."}, "notes": ["Strongest means of largest area. Widths aren't calculated, and a narrow line may stand taller.", "At third order the DFT code takes a magnet only in a GGA without a U, whose gap is usually far too narrow, and the response may then be several times too large. So the lines' areas, the permittivity and any longitudinal frequency are unsettled, and nothing that rests on them counts as a value.", "Only a few kinds of bond are examined in naming a mode's motion, so it may also stretch others.", "Scattering by magnons is left out.", "The remaining notes are on the crystal's structure and ground state.", "In our tests on oxides, the gap in r²SCAN with a U missed measured ones by 0.5 eV on average, and was about as often too wide as too narrow.", "r²SCAN+U+rVV10 can choose the wrong magnetic order, or give one to a crystal that really has none."], "caution": "Some of these results are doubtful; see the notes after them.", "structure": {"cell": {"a": 4.97, "c": 6.618}, "sites": [["Mn", "1a", 0, 0, 0], ["Cr", "2d", "1/3", "2/3", 0.247], ["O", "2d", "1/3", "2/3", 0.4831], ["O", "6g", 0.0444, 0.325, 0.1658]], "relaxed_in": "r²SCAN+U+rVV10 (U = 1.7 eV on Mn and 1 eV on Cr)", "starting_structure": "a calculated one, made by putting other elements into a structure from the Materials Project or the Crystallography Open Database and relaxing it with the learned potential PET-OMat"}, "values": {"lines_allowed_by_symmetry": 10, "strongest_line_cm-1": null, "strongest_line_percent_of_area": null, "strongest_line_efficiency_1e-9_per_cm_per_sr": null, "total_efficiency_1e-9_per_cm_per_sr": null, "lines": [{"frequency_cm-1": 96, "symmetry": "Eg", "area_percent_of_strongest": null, "kinetic_energy_and_motion": "O 80%, Cr 20%; turns CrO₄ groups"}, {"frequency_cm-1": 175, "symmetry": "Ag", "area_percent_of_strongest": null, "kinetic_energy_and_motion": "Cr 50%, O 50%; shifts CrO₄ groups"}, {"frequency_cm-1": 218, "symmetry": "Eg", "area_percent_of_strongest": null, "kinetic_energy_and_motion": "O 77%, Cr 23%"}, {"frequency_cm-1": 337, "symmetry": "Ag", "area_percent_of_strongest": null, "kinetic_energy_and_motion": "O 84%, Cr 16%; turns CrO₄ groups"}, {"frequency_cm-1": 374, "symmetry": "Eg", "area_percent_of_strongest": null, "kinetic_energy_and_motion": "O 87%; bends CrO₄ groups"}, {"frequency_cm-1": 390, "symmetry": "Ag", "area_percent_of_strongest": null, "kinetic_energy_and_motion": "O 97%; bends CrO₄ groups"}, {"frequency_cm-1": 465, "symmetry": "Eg", "area_percent_of_strongest": null, "kinetic_energy_and_motion": "O 84%, Cr 16%; bends CrO₄ groups"}, {"frequency_cm-1": 819, "symmetry": "Eg", "area_percent_of_strongest": null, "kinetic_energy_and_motion": "O 72%, Cr 28%; stretches Cr–O antisymmetrically"}, {"frequency_cm-1": 941, "symmetry": "Ag", "area_percent_of_strongest": null, "kinetic_energy_and_motion": "O 99%; stretches Cr–O symmetrically"}, {"frequency_cm-1": 1081, "symmetry": "Ag", "area_percent_of_strongest": null, "kinetic_energy_and_motion": "O 71%, Cr 29%; stretches Cr–O antisymmetrically"}], "optical_modes_by_where_symmetry_allows_them": {"Raman": "5Ag + 5Eg", "infrared": "5Au + 5Eu"}, "mean_electronic_permittivity_in_PBEsol": null}, "ground_state": {"method": "r²SCAN+U+rVV10", "program": "dft", "energy_above_hull_meV_per_atom": 99, "magnetic_order": "ferromagnetic", "kind_of_order_is_decided_in_this_method": false}, "notes_on_the_results": {"notes": ["By the unsettled areas, the line of largest area, at 819 cm⁻¹ and of symmetry Eg, has an efficiency of 5414 × 10⁻⁹ per cm and steradian, and 41% of the area of all the lines. Together, they have 13168 × 10⁻⁹ per cm and steradian.", "For the three strongest lines by the unsettled areas, the sites with at least 15% of the kinetic energy are: O2 (71%) and Cr (28%) in the Eg line at 819 cm⁻¹; O1 (69%) and Cr (29%) in the Ag line at 1081 cm⁻¹; O2 (93%) in the Ag line at 941 cm⁻¹. An element's sites are numbered in the structure's order.", "With a least direct gap of only 1.31 eV in PBEsol, the Raman strengths are rough, and in our test a gap of 1.2 eV gave ZnO the wrong strongest line. They grow fast as a gap narrows, so any error in the gap shows in them, and a laser of 2.33 eV that is near the real gap, or above it, gives other strengths, by resonance.", "A separate calculation of its harmonic spectrum, by frozen waves, found no imaginary mode at its own wavevectors.", "The remaining notes are on the crystal's structure and ground state.", "The magnetic order is undecided, since the lowest states are too close to rank with confidence."]}, "run_times": {"this_property": ["r²SCAN+U+rVV10 finite-difference Γ-point phonons with their ground state (11 atoms, 150 k-points, spin-polarised): 2.7 min on 16 vCPUs (Intel Xeon).", "PBEsol single point, 3 runs (11 atoms, spin-polarised): from 6 s (81 k-points) to 24 s (288 k-points) on 4 vCPUs (Intel Xeon), summing to 40 s.", "PBEsol DFPT Raman tensors and χ⁽²⁾ with their ground state (11 atoms, 100 k-points, 384-point k-mesh for the field's response in a reduced basis, spin-polarised): 51 min on 16 vCPUs (Intel Xeon).", "PBEsol single point with band energies (11 atoms, 288 k-points, bands at 90 k-points, spin-polarised): 10 s on 16 vCPUs (Intel Xeon).", "PBEsol single point with band energies, 2 runs (11 atoms, 288 k-points, spin-polarised): 15 s (bands at 15 k-points) and 18 s (bands at 25 k-points) on 4 vCPUs (Intel Xeon).", "Together these used 15 vCPU-hours."]}}